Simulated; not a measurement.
{"formula": "SrGe2", "space_group": "P-3m1", "property": "relaxed structure and ground state", "method": {"name": "BEEF-vdW", "program": "VASP 6.6.1", "in_general": "The crystal is relaxed with density functional theory in VASP, a plane-wave PAW code, using BEEF-vdW, a nonlocal van der Waals functional that was trained on molecules, solids and surfaces, with spin. DFT starts from a learned potential's guess (PET-MAD or PET-OMat) where that lies near the starting structure, and from the starting structure too where the guess goes far. A few collinear magnetic orders are tried wherever a moment survives, and the relaxation keeps the starting symmetry unless such an order lowers it. All this is at 0 K, for perfectly ordered crystals, without zero-point energy, spin–orbit coupling or a Hubbard U. VASP gives the energies, forces and stresses, and our own optimiser moves the atoms and the cell, with the stress corrected for the finite cutoff."}, "values": {"volume_Å3_per_atom": 26.53, "density_g_per_cm3": 4.86, "formation_energy_eV_per_atom": -0.494, "band_gap_eV": 0.0, "magnetic_order": "none"}, "structure": {"cell": {"a": 4.197, "c": 5.219}, "sites": [["Sr", "1a", 0, 0, 0], ["Ge", "2d", "1/3", "2/3", 0.4019]], "relaxed_in": "BEEF-vdW", "starting_structure": "a measured one from the Crystallography Open Database", "before_relaxation": {"space_group": "P-3m1", "cell": {"a": 4.104, "c": 5.165}, "sites": [["Sr", "1a", 0, 0, 0], ["Ge", "2d", "1/3", "2/3", 0.406]]}}, "measured": ["Measured at an unlisted temperature: a = 4.104 Å and c = 5.165 Å (Zeitschrift für Naturforschung B 34, 524, 1979; COD 7221212). That crystal was made under high pressure. The relaxed volume is 5.7% larger. In the measured cell, the relaxed fractional coordinates put every atom within 0.03 Å of its measured place."], "notes_on_the_results": {"notes": ["Relaxed SrGe₂: space group P-3m1, 3 atoms in the primitive cell, 26.53 Å³ per atom, 4.86 g/cm³", "Neighbours: Sr has 6 Ge at 3.20 Å [octahedron, angles 82 to 98°]. Ge has 3 Ge at 2.63 Å and 3 Sr at 3.20 Å.", "Formation energy: −0.494 eV per atom, from fcc Sr (space group Fm-3m) and Ge (space group Fd-3m).", "Magnetism: no moments survive from a start with parallel spins.", "Band gap (BEEF-vdW): none, as the valence and conduction bands overlap, by at least 0.18 eV. The density of states at the Fermi level, averaged over about 0.1 eV, is 0.09 per eV per atom."]}, "run_times": {"this_calculation": ["VASP, BEEF-vdW single point (3 atoms, 72 k-points, spin-polarised, light settings): 37 s on 16 vCPUs (Intel Xeon).", "The learned potential PET-OMat, finite-difference Hessian to precondition DFT's relaxation, 3 runs (3 atoms): 9 to 14 s each on 4 vCPUs (Intel Xeon), summing to 33 s.", "VASP, BEEF-vdW relaxation, 3 runs (3 atoms): from 56 s (288 k-points, 4 steps) to 2.4 min (1,690 k-points, 3 steps) on 16 vCPUs, summing to 4.5 min.", "VASP, BEEF-vdW single point with band energies (3 atoms, 800 k-points, bands at 863 k-points): 3.3 min on 16 vCPUs (AMD EPYC).", "Together these used 2.3 vCPU-hours."]}}